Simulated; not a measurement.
{"formula": "Ba2CeSnS6", "space_group": "P2_1/c", "property": "relaxed structure and formation energy", "method": {"name": "r²SCAN+rVV10", "program": "dft", "known_error": "On compounds with a large volume per atom in our tests, it missed measured formation enthalpies by 0.06 eV per atom and volumes by 1.7% on average. Its competing phases and elements may have used any of our builds. Put on one zero, their energies agreed within 0.13 meV per atom in nine of ten, but about one magnetic run in fifty ended in another state."}, "notes": ["A learned potential took the relaxation's first steps, and DFT finished it. No distortion of lower symmetry was looked for, except any that an order of spins or orbitals brings, so the crystal may be unstable against one.", "The values with spin–orbit coupling rest on a further run, with no atom moved. All the others leave it out.", "The hull is built from a list of measured and predicted phases of these elements, in the same method. Most of those were relaxed by a learned potential and then loosely by DFT, which in a few left the potential's cell as it was.", "A label such as S1 counts that element's sites, in the structure's order.", "The formation energy is relative to bcc Ba, fcc Ce, grey Sn and orthorhombic S₈.", "Our list of phases has no other structure of this formula, so none was compared.", "r²SCAN leaves the 4f electron of trivalent Ce at the Fermi level, which can make an insulator a metal. A partly filled 4f shell has several states in r²SCAN, and a calculation can end in one that is up to 0.1 eV per atom above the lowest.", "The gap in r²SCAN+rVV10 is typically 20 to 30% too narrow, by our tests."], "caution": "Some of these results are doubtful; see the notes after them.", "values": {"formation_energy_eV_per_atom": -1.776, "energy_above_hull_meV_per_atom": 45, "cohesive_energy_eV_per_atom": 4.85, "band_gap_eV": 1.23, "gap_is_direct": false, "least_direct_gap_eV": 1.29, "density_g_per_cm3": 4.56, "volume_Å3_per_atom": 26.41, "magnetic_order": "none", "formation_energy_with_spin_orbit_eV_per_atom": -1.776, "band_gap_with_spin_orbit_eV": 1.18, "least_direct_gap_with_spin_orbit_eV": 1.21, "dimensions_of_bonding": 3, "is_polar": false, "nearest_neighbours_Å": {"Sn–S": 2.54, "Ce–S": 2.67, "Ba–S": 3.17}, "neighbours": {"Ba": "8 S at 3.17 to 3.53 Å [1 more S at 4.02 Å]", "Ce": "6 S (2 at 2.67, 2 at 2.68 and 2 at 2.70 Å) [CeS₆ octahedron]", "Sn": "6 S (4 at 2.54 and 2 at 2.56 Å) [SnS₆ octahedron]", "S1": "1 Sn at 2.54 Å, 1 Ce at 2.67 Å and 2 Ba at 3.17 and 3.22 Å", "S2": "1 Sn at 2.54 Å, 1 Ce at 2.70 Å and 3 Ba (1 at 3.17, 1 at 3.39 and 1 at 3.53 Å)", "S3": "1 Sn at 2.56 Å, 1 Ce at 2.68 Å and 3 Ba (1 at 3.18, 1 at 3.42 and 1 at 3.47 Å)"}, "lowest_mixture_of_other_formulas": [{"formula": "BaCe2S5", "space_group": "P2_1/c", "share_of_atoms": 0.4, "formation_energy_eV_per_atom": -2.202, "structure_is_by_analogy": true}, {"formula": "Ba2SnS4", "space_group": "P2_1/c", "share_of_atoms": 0.35, "formation_energy_eV_per_atom": -1.707, "structure_is_from": "the Materials Project"}, {"formula": "BaSnS3", "space_group": "Pnma", "share_of_atoms": 0.25, "formation_energy_eV_per_atom": -1.373, "structure_is_from": "the Materials Project"}], "energy_above_that_mixture_meV_per_atom": 45}, "structure": {"cell": {"a": 7.117, "b": 7.283, "c": 12.396, "beta": 124.71}, "sites": [["Ba", "4e", 0.2666, 0.0585, 0.7516], ["Ce", "2a", 0, 0, 0], ["Sn", "2d", 0.5, 0, 0.5], ["S", "4e", 0.1816, 0.0078, 0.2568], ["S", "4e", 0.2508, 0.6979, 0.0397], ["S", "4e", 0.3416, 0.2112, 0.0386]], "relaxed_in": "r²SCAN+rVV10", "before_relaxation": {"source": "a calculated one from the Alexandria database", "space_group": "P2_1/c", "cell": {"a": 7.178, "b": 7.374, "c": 12.498, "beta": 124.67}, "sites": [["Ba", "4e", 0.2681, 0.0598, 0.7519], ["Ce", "2a", 0, 0, 0], ["Sn", "2d", 0.5, 0, 0.5], ["S", "4e", 0.1797, 0.0104, 0.256], ["S", "4e", 0.2518, 0.6997, 0.0407], ["S", "4e", 0.3405, 0.2115, 0.0395]]}}, "notes_on_the_results": {"notes": ["Through its 8 S, Ba shares faces with 1 Ce and 1 Sn, edges with 4 Ba, 2 Ce and 2 Sn, and corners with 6 Ba, 1 Ce and 1 Sn. Through its 6 S, Ce shares faces with 2 Ba, edges with 4 Ba, and corners with 2 Ba and 6 Sn. Through its 6 S, Sn shares faces with 2 Ba, edges with 4 Ba, and corners with 2 Ba and 6 Ce.", "No moments survive from a start with parallel spins.", "The band gap is indirect, from a point near k = (0.3, 0.3, −0.3) to the zone-boundary point k = (0.5, 0, 0). The least direct gap lies at a point near k = (0.28, 0.3, −0.26). Here k is in the reciprocal axes of the conventional cell.", "Its Ce comes out tetravalent, with no moment, which is doubtful in a compound without N, O, F or Cl: in our tests Ce was trivalent in all 30 such compounds that had a gap and a measured structure, though most of their formulas ask for that. So the real crystal, if it exists, may have moments on Ce, and then a narrower gap or none, whatever the method's usual error."]}, "run_times": {"relaxation_and_ground_state": ["The learned potential PET-MAD, first guess at the structure, which DFT may not use (20 atoms): 10 s on 4 vCPUs (Intel Xeon).", "r²SCAN+rVV10 single point, 2 runs (20 atoms): 11 s (24 k-points, spin-polarised) and 16 s (72 k-points) on 16 vCPUs (Intel Xeon).", "r²SCAN+rVV10 single point (20 atoms, 12 k-points): 18 s on 4 vCPUs (Intel Xeon).", "r²SCAN+rVV10 relaxation (20 atoms, 24 k-points, 5 steps): 10 s on 16 vCPUs (Intel Xeon).", "r²SCAN+rVV10 single point with band energies, 3 runs (20 atoms, 24 k-points): from 8 s (bands at 10 k-points) to 18 s (bands at 55 k-points) on 16 vCPUs (Intel Xeon), summing to 41 s.", "r²SCAN+rVV10+SOC single point with band energies (20 atoms, 12 k-points, bands at 14 k-points): 19 s on 16 vCPUs (Intel Xeon).", "Together these used 28 vCPU-minutes."]}}